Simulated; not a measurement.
{"formula": "La2Zn4AlSi3", "space_group": "P-4m2", "property": "optical response and colour of a metal", "method": {"name": "r²SCAN", "program": "dft", "known_error": "In our tests on 21 metals, its reflectance near 633 nm missed the measured one by 4 percentage points in the median, but by 19 to 28 in copper, TiN and AuAl₂, and in an earlier test by 38 in VN."}, "notes": ["The spectrum is that of independent particles, without local fields or spin–orbit coupling. The free electrons' damping isn't calculated, but taken as 0.1 eV. The transitions between bands are smeared by 0.1 eV, and their lifetimes, which would smooth peaks and dips, are left out.", "A reflectance is a flat surface's at normal incidence, and the colour is that of its mirror reflection in daylight. They and ε are means over polarisations. The film is free-standing and has that mean ε, and the sunlight is AM1.5G. The sphere is far smaller than the wavelength, and a value for a range is a mean over photon energy. The dip is the lowest clear local minimum from 390 to 750 nm, and its place is only rough.", "r²SCAN misplaces the f levels of La, so the transitions from or to them are unreliable.", "The lowest plasmon is taken as the first energy at which ε₁ rises through zero with an ε₂ under 2, or under 5 if that zero is sharp. The strongest peak of energy loss can lie far higher. Over 8 eV ε₁ often grazes zero, so the plasmon can be many eV wide, and another zero could have counted. Its energy hasn't been tested against measurement."], "structure": {"cell": {"a": 4.276, "c": 10.317}, "sites": [["La", "2g", 0, 0.5, 0.2487], ["Zn", "1a", 0, 0, 0], ["Zn", "1b", 0.5, 0.5, 0], ["Zn", "2g", 0, 0.5, 0.6332], ["Al", "1c", 0.5, 0.5, 0.5], ["Si", "1d", 0, 0, 0.5], ["Si", "2g", 0, 0.5, 0.8679]], "relaxed_in": "r²SCAN", "starting_structure": "a calculated one from the Alexandria database"}, "values": {"unscreened_plasma_energy_of_free_electrons_eV": 4.05, "least_unscreened_plasma_energy_over_polarisations_eV": 3.13, "polarisation_of_plasmon_and_onset": "across c", "lowest_plasmon_eV": 14.14, "interband_onset_eV": null, "reflectance_percent": {"450 nm": 55, "550 nm": 56, "633 nm": 56, "650 nm": 56}, "permittivity_at_633_nm": {"ε1": 2.5, "ε2": 25}, "dip_in_reflectance": {"wavelength_nm": 400, "reflectance_percent": 54}, "interband_ε2": {"0.5 eV": 43, "0.75 eV": 44, "1 eV": 39, "1.25 eV": 32, "1.5 eV": 25, "2 eV": 24, "3 eV": 18, "5 eV": 7.4}, "colour_CIELAB": {"L*": 79, "a*": 0, "b*": 0, "C*": 0}, "sunlight_absorbed_by_an_opaque_piece_percent": 41, "daylight_through_a_10_nm_film_percent": 18, "width_of_hyperbolic_range_eV": 0.0, "absorption_of_a_small_sphere_in_water_um2_per_um3": {"400 to 700 nm": 12, "700 to 1350 nm": 4.7}, "mean_interband_ε2_from_800_to_2500_nm": 37}, "ground_state": {"method": "r²SCAN", "program": "dft", "energy_above_hull_meV_per_atom": 27, "magnetic_order": "none"}, "notes_on_the_results": {"notes": ["The free electrons' plasma energy is 4.05 eV (4.4 across c and 3.1 along c). The plasmon is given for light polarised across c, where the crystal conducts best. That polarisation's ε₁ first rises through zero at 1.67 eV, but with an ε₂ of 24 that is too damped to count as a plasmon. The lowest zero that is sharp, or has little loss, is the plasmon at 14.14 eV.", "For light polarised across c, the ε₂ of the transitions between bands is already over 1 at 0.3 eV, the lowest energy that is looked at, so no onset is given. A clear window, in which it stays under 1 just above the plasmon, is looked for only where the plasmon lies under 5 eV.", "At 633 nm, depending on the polarisation, it reflects 57% across c and 54% along c, a contrast of 3 points.", "The absorption of a small sphere of it in water has no strong, clear peak between 0.5 and 5 eV, but rises to 70 μm² per μm³ by 5 eV. The sphere's plasmon needs ε₁ near −3.5 and a small ε₂.", "From 0.53 eV to 1.66 eV, ε₁ is negative for one polarisation and positive for another, and that is the widest of several such stretches. But to count as hyperbolic it has to be larger in size than ε₂ in both, and no such range is 0.05 eV wide. Within that stretch it comes nearest at 0.60 eV, where ε is −15 + 62i across c and 8.0 + 33i along c."]}, "run_times": {"this_property": ["r²SCAN single point with independent-particle optics (10 atoms, 294 k-points, 147-point k-mesh for the optics, 123 bands, k·p interpolation between the k-points): 62 s on 4 vCPUs (AMD EPYC)."]}}